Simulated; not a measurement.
{"formula": "CaAu2Si", "space_group": "Cmcm", "property": "Bader charges", "method": {"name": "r²SCAN, with Bader's analysis of the density", "program": "our DFT code", "known_error": "In our tests on over 100 crystals, our DFT code's and VASP's mean charges of an element differed by 0.01 e in the median, and by about 0.3 e at most, in perchlorates, where our DFT code's match a calculation with all the electrons."}, "notes": ["Sites are numbered by element in the order of the structure's list, and are given only where an element's atoms differ by 0.05 e or more.", "A Bader charge is not an oxidation state: in a salt it's usually smaller, and in an alloy it also counts how the atoms share the space.", "Our own script averages the atoms' charges, and gives any maximum of the density on a bond between two like atoms of a non-metal or metalloid to those atoms.", "Electrons between the atoms, as in an electride, count as an atom's unless the density has a maximum there.", "The values leave out spin–orbit coupling."], "structure": {"cell": {"a": 4.203, "b": 18.341, "c": 4.327}, "sites": [["Ca", "4c", 0, 0.1052, 0.25], ["Au", "4c", 0, 0.4546, 0.25], ["Au", "4c", 0, 0.7487, 0.25], ["Si", "4c", 0, 0.3246, 0.25]], "relaxed_in": "r²SCAN", "starting_structure": "a calculated one from the Alexandria database"}, "values": {"mean_charges_e": {"Ca": 1.47, "Au": -1.02, "Si": 0.57}, "charges_of_unlike_sites_e": {"Au1": -1.11, "Au2": -0.93}, "mean_basin_volumes_Å3": {"Ca": 14.2, "Au": 27.0, "Si": 15.1}}, "ground_state": {"method": "r²SCAN", "program": "our DFT code", "energy_above_hull_meV_per_atom": 38, "magnetic_order": "none"}, "run_times": {"this_property": ["Our DFT code, r²SCAN single point with Bader charges (8 atoms, 540 k-points): 28 s on 4 vCPUs (AMD EPYC)."]}}